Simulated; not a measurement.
{"formula": "RhPd2Pt", "space_group": "P6_3/mmc", "property": "electric field gradients and quadrupole couplings", "method": {"name": "r²SCAN", "program": "our DFT code", "known_error": "These runs use our DFT code's usual PAW data, as the ground state did."}, "notes": ["The gradients are for atoms at rest. Vzz is the tensor's principal value of largest size. A coupling is the size of eQVzz/h, for the isotope's tabulated quadrupole moment Q (Stone, IAEA, INDC(NDS)-0833, 2021).", "Spin–orbit coupling is left out, which can move the gradients at and beside Pt. In our tests it moved some heavy elements' by next to nothing, and Bi's in Bi₂Se₃ by over half.", "We haven't compared a gradient at Pt with measurement, so the known error doesn't cover it.", "The gradients are those of the magnetic state, whose order, uneven filling of the orbitals or slight distortion can give a site a gradient or an asymmetry that the structure's symmetry forbids. Where it makes a site's atoms differ, the largest is given. An NQR line leaves out the hyperfine field of that order, which would split it.", "The remaining notes are on the crystal's structure and ground state.", "The magnetic orders were compared without spin–orbit coupling, which is strong on Rh, and can change which is lowest.", "r²SCAN can give a metal moments that are too large, or that the real one lacks, and can choose the wrong order."], "caution": "Some of these results are doubtful; see the notes after them.", "values": {"sites": {"Rh": {"Vzz_1e21_V_per_m2": 1.49, "asymmetry": 0.0}, "Pd": {"Vzz_1e21_V_per_m2": 2.66, "asymmetry": 0.0, "isotope": "105Pd", "quadrupole_coupling_size_MHz": 42.4, "highest_NQR_line_MHz": 12.7}, "Pt": {"Vzz_1e21_V_per_m2": -3.92, "asymmetry": 0.0, "Vzz_axis": "along c"}}}, "structure": {"cell": {"a": 2.743, "c": 18.197}, "sites": [["Rh", "2a", 0, 0, 0], ["Pd", "4f", "1/3", "2/3", 0.6213], ["Pt", "2c", "1/3", "2/3", 0.25]], "relaxed_in": "r²SCAN", "starting_structure": "a calculated one from the Alexandria database"}, "ground_state": {"method": "r²SCAN", "program": "our DFT code", "energy_above_hull_meV_per_atom": 47, "magnetic_order": "antiferromagnetic", "kind_of_order_is_decided_in_this_method": false}, "notes_on_the_results": {"notes": ["At Pt, a coarser mesh of k-points changes the gradient by 8%.", "By Löwdin's projections in our DFT code, Pt's d orbitals hold 8.96 electrons, and dxy + dx²−y² − (dxz + dyz)/2 − dz² is −0.21, with z along the axis of Vzz. These counts move charge from anions to cations, so they compare only between sites with like neighbours, and to about 0.03 electron. A positive imbalance makes Vzz more positive, but uneven p orbitals, which aren't counted, often outweigh it.", "The gradient at Pd and Pt is what is left of large parts that cancel. In our repeats of gradients over 0.3 × 10²¹ V/m² that passed our other checks, our DFT code's and VASP's sizes differed by over a quarter at 3 of 36 sites of Pd.", "At Rh and Pd, a coarser mesh of k-points may change the gradient by up to a quarter, or by 0.04 × 10²¹ V/m² where it is small.", "The remaining notes are on the crystal's structure and ground state.", "The magnetic order is undecided, since the lowest states are too close to rank with confidence."]}, "run_times": {"this_property": ["Our DFT code, r²SCAN single point with electric field gradients, 2 runs (8 atoms, 4,500 k-points, spin-polarised): 5.7 to 6.5 min each on 4 vCPUs (Intel Xeon).", "Our DFT code, r²SCAN single point with electric field gradients (8 atoms, 4,500 k-points, spin-polarised): 47 s on 16 vCPUs (Intel Xeon).", "Our DFT code, r²SCAN search for the lowest filling of the orbitals with electric field gradients (8 atoms, 4,500 k-points, spin-polarised): 3.4 min on 16 vCPUs (Intel Xeon).", "Our DFT code, r²SCAN single point with electric field gradients on a coarser k-mesh as a check (8 atoms, 2,116 k-points, spin-polarised): 3.0 min on 4 vCPUs (Intel Xeon).", "Our DFT code, r²SCAN single point (8 atoms, 972 k-points, spin-polarised): 30 s on 16 vCPUs (AMD EPYC).", "Together these used 2.3 vCPU-hours."]}}